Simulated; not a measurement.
{"series": "As on Te in CdTe", "what_changes": "the dopant's concentration, and with it the shape of its ordered array", "about": "These values are gathered from the members' own records, and the series may have further members that aren't given here. A pair of members is compared in the methods that have both. The methods disagree on it if two put it in opposite orders, each by more than any stated margin, and it's otherwise too close to tell if one is within that margin. Signs are counted likewise. A percentage is null where the mean size is within the margin. Agreement between methods doesn't show that they're right.", "quantities": [{"quantity": "free electrons for each dopant, with holes negative", "methods_and_checks": ["Plane-wave PAW calculations in VASP 6.6.1 (our patched build) of ordered supercells with the undoped lattice, on r²SCAN's structures (with rVV10 in a layered host), with no spin–orbit coupling. Our own script unfolds their bands onto the host's."], "members": [{"member": "1.56% of the Te sites (2.3×10²⁰ cm⁻³)", "r²SCAN": -1.0, "TASK": -1.0, "LAK": -1.0}, {"member": "3.12% of the Te sites (4.5×10²⁰ cm⁻³)", "HSE06": -1.0, "r²SCAN": -1.0, "TASK": -1.0, "LAK": -1.0}, {"member": "6.25% of the Te sites (9.0×10²⁰ cm⁻³)", "HSE06": -1.0, "r²SCAN": -1.0, "TASK": -1.0, "LAK": -1.0}], "agreement": {"margin": 0.15, "all methods": {"on_each_member's_sign": {"agree": 3, "disagree": 0}, "on_each_pair's_order": {"agree": 0, "disagree": 0, "too_close_to_tell": 3}}, "TASK against r²SCAN": {"on_each_member's_sign": {"agree": 3, "disagree": 0}, "on_each_pair's_order": {"agree": 0, "disagree": 0, "too_close_to_tell": 3}, "mean_difference": 0.0, "mean_absolute_difference_as_percent_of_the_mean_size": 0.0, "mean_absolute_difference_in_changes_between_members_as_percent_of_their_mean_size": null}, "LAK against r²SCAN": {"on_each_member's_sign": {"agree": 3, "disagree": 0}, "on_each_pair's_order": {"agree": 0, "disagree": 0, "too_close_to_tell": 3}, "mean_difference": 0.0, "mean_absolute_difference_as_percent_of_the_mean_size": 0.0, "mean_absolute_difference_in_changes_between_members_as_percent_of_their_mean_size": null}, "HSE06 against r²SCAN": {"on_each_member's_sign": {"agree": 2, "disagree": 0}, "on_each_pair's_order": {"agree": 0, "disagree": 0, "too_close_to_tell": 1}, "mean_difference": 0.0, "mean_absolute_difference_as_percent_of_the_mean_size": 0.0, "mean_absolute_difference_in_changes_between_members_as_percent_of_their_mean_size": null}}}, {"quantity": "the change in the gap between the host's band edges, at the undoped lattice, in eV", "methods_and_checks": ["Plane-wave PAW calculations in VASP 6.6.1 (our patched build) of ordered supercells with the undoped lattice, on r²SCAN's structures (with rVV10 in a layered host), with no spin–orbit coupling. Our own script unfolds their bands onto the host's. None of these functionals has the carriers' dynamical screening, which narrows a real doped crystal's gap, and only the hybrid has part of their exchange. The gap's narrowing by carriers missed our check: for Si in β-Ga₂O₃ and Zn in GaAs, HSE06 gave only about 12% of that inferred from measurements, and the meta-GGAs about 5%. For 11 isovalent dopants in tetrahedral hosts and In₂O₃, HSE06's change of gap, with the lattice free, always had the measured sign, and a median error of 0.02 eV, or 18% (15 to 34% in the meta-GGAs). It missed our check on the differences between one host's dopants. The array's shape matters. For 147 dopants in two shapes of cell, scaled to one concentration, r²SCAN's change of gap differed by a median of 0.012 eV (28% of it), and for one in ten by over 0.04 eV, or more than its own size. The edges are the host's own, at Γ and at Γ, and each is the mean of any states that the dopant splits, at one k-point of the cell. Its own states, a split-off one or another valley may lie further into the gap."], "members": [{"member": "1.56% of the Te sites (2.3×10²⁰ cm⁻³)", "r²SCAN": -0.043, "TASK": -0.05, "LAK": -0.044}, {"member": "3.12% of the Te sites (4.5×10²⁰ cm⁻³)", "HSE06": -0.076, "r²SCAN": -0.057, "TASK": -0.066, "LAK": -0.059}, {"member": "6.25% of the Te sites (9.0×10²⁰ cm⁻³)", "HSE06": -0.123, "r²SCAN": -0.095, "TASK": -0.106, "LAK": -0.097}], "agreement": {"margin": 0.01, "all methods": {"on_each_member's_sign": {"agree": 3, "disagree": 0}, "on_each_pair's_order": {"agree": 3, "disagree": 0}}, "TASK against r²SCAN": {"on_each_member's_sign": {"agree": 3, "disagree": 0}, "on_each_pair's_order": {"agree": 3, "disagree": 0}, "mean_difference": -0.009, "mean_absolute_difference_as_percent_of_the_mean_size": 13.8, "mean_absolute_difference_in_changes_between_members_as_percent_of_their_mean_size": 7.7}, "LAK against r²SCAN": {"on_each_member's_sign": {"agree": 3, "disagree": 0}, "on_each_pair's_order": {"agree": 3, "disagree": 0}, "mean_difference": -0.00167, "mean_absolute_difference_as_percent_of_the_mean_size": 2.6, "mean_absolute_difference_in_changes_between_members_as_percent_of_their_mean_size": 1.9}, "HSE06 against r²SCAN": {"on_each_member's_sign": {"agree": 2, "disagree": 0}, "on_each_pair's_order": {"agree": 1, "disagree": 0}, "mean_difference": -0.0235, "mean_absolute_difference_as_percent_of_the_mean_size": 30.9, "mean_absolute_difference_in_changes_between_members_as_percent_of_their_mean_size": 23.7}}}, {"quantity": "the change in the gap once the lattice is free, in eV", "methods_and_checks": ["Plane-wave PAW calculations in VASP 6.6.1 (our patched build) of ordered supercells with the undoped lattice, on r²SCAN's structures (with rVV10 in a layered host), with no spin–orbit coupling. Our own script unfolds their bands onto the host's. None of these functionals has the carriers' dynamical screening, which narrows a real doped crystal's gap, and only the hybrid has part of their exchange. The gap's narrowing by carriers missed our check: for Si in β-Ga₂O₃ and Zn in GaAs, HSE06 gave only about 12% of that inferred from measurements, and the meta-GGAs about 5%. For 11 isovalent dopants in tetrahedral hosts and In₂O₃, HSE06's change of gap, with the lattice free, always had the measured sign, and a median error of 0.02 eV, or 18% (15 to 34% in the meta-GGAs). It missed our check on the differences between one host's dopants. The array's shape matters. For 147 dopants in two shapes of cell, scaled to one concentration, r²SCAN's change of gap differed by a median of 0.012 eV (28% of it), and for one in ten by over 0.04 eV, or more than its own size. The edges are the host's own, at Γ and at Γ, and each is the mean of any states that the dopant splits, at one k-point of the cell. Its own states, a split-off one or another valley may lie further into the gap. To that is added the undoped host's change of gap, in r²SCAN, under the strain that would free the doped cell."], "members": [{"member": "1.56% of the Te sites (2.3×10²⁰ cm⁻³)", "r²SCAN": -0.031, "TASK": -0.038, "LAK": -0.032}, {"member": "3.12% of the Te sites (4.5×10²⁰ cm⁻³)", "HSE06": -0.053, "r²SCAN": -0.033, "TASK": -0.043, "LAK": -0.035}, {"member": "6.25% of the Te sites (9.0×10²⁰ cm⁻³)", "HSE06": -0.075, "r²SCAN": -0.047, "TASK": -0.058, "LAK": -0.049}], "agreement": {"margin": 0.01, "all methods": {"on_each_member's_sign": {"agree": 3, "disagree": 0}, "on_each_pair's_order": {"agree": 2, "disagree": 0, "too_close_to_tell": 1}}, "TASK against r²SCAN": {"on_each_member's_sign": {"agree": 3, "disagree": 0}, "on_each_pair's_order": {"agree": 2, "disagree": 0, "too_close_to_tell": 1}, "mean_difference": -0.00933, "mean_absolute_difference_as_percent_of_the_mean_size": 25.2, "mean_absolute_difference_in_changes_between_members_as_percent_of_their_mean_size": 25.0}, "LAK against r²SCAN": {"on_each_member's_sign": {"agree": 3, "disagree": 0}, "on_each_pair's_order": {"agree": 2, "disagree": 0, "too_close_to_tell": 1}, "mean_difference": -0.00167, "mean_absolute_difference_as_percent_of_the_mean_size": 4.5, "mean_absolute_difference_in_changes_between_members_as_percent_of_their_mean_size": 6.3}, "HSE06 against r²SCAN": {"on_each_member's_sign": {"agree": 2, "disagree": 0}, "on_each_pair's_order": {"agree": 1, "disagree": 0}, "mean_difference": -0.024, "mean_absolute_difference_as_percent_of_the_mean_size": 60.0, "mean_absolute_difference_in_changes_between_members_as_percent_of_their_mean_size": 57.1}}}, {"quantity": "the Fermi level's depth into the valence band, in eV", "methods_and_checks": ["Plane-wave PAW calculations in VASP 6.6.1 (our patched build) of ordered supercells with the undoped lattice, on r²SCAN's structures (with rVV10 in a layered host), with no spin–orbit coupling. Our own script unfolds their bands onto the host's. The rise of the absorption edge, or of the Fermi level over the valence edge, missed our check: for 10 donors in oxides and GaN, HSE06's was always above the measured one, by a median of 0.24 eV, or 82%, and the meta-GGAs' by 0.23 to 0.29 eV. It had the right order in 39 of the 41 pairs of one lab's samples that differ by over 0.05 eV. Between two shapes of cell, for 120 donors and acceptors in r²SCAN, the dopant's effect on the Fermi level differed by a median of 0.006 eV (2% of its depth), and for one in ten by over 0.04 eV (9%). Its effect on the mass differed by under 4% of the mass for nine in ten."], "members": [{"member": "1.56% of the Te sites (2.3×10²⁰ cm⁻³)", "r²SCAN": 0.075, "TASK": 0.074, "LAK": 0.074}, {"member": "3.12% of the Te sites (4.5×10²⁰ cm⁻³)", "HSE06": 0.121, "r²SCAN": 0.114, "TASK": 0.113, "LAK": 0.113}, {"member": "6.25% of the Te sites (9.0×10²⁰ cm⁻³)", "HSE06": 0.185, "r²SCAN": 0.174, "TASK": 0.171, "LAK": 0.171}], "agreement": {"margin": 0.03, "all methods": {"on_each_member's_sign": {"agree": 3, "disagree": 0}, "on_each_pair's_order": {"agree": 3, "disagree": 0}}, "TASK against r²SCAN": {"on_each_member's_sign": {"agree": 3, "disagree": 0}, "on_each_pair's_order": {"agree": 3, "disagree": 0}, "mean_difference": -0.00167, "mean_absolute_difference_as_percent_of_the_mean_size": 1.4, "mean_absolute_difference_in_changes_between_members_as_percent_of_their_mean_size": 2.0}, "LAK against r²SCAN": {"on_each_member's_sign": {"agree": 3, "disagree": 0}, "on_each_pair's_order": {"agree": 3, "disagree": 0}, "mean_difference": -0.00167, "mean_absolute_difference_as_percent_of_the_mean_size": 1.4, "mean_absolute_difference_in_changes_between_members_as_percent_of_their_mean_size": 2.0}, "HSE06 against r²SCAN": {"on_each_member's_sign": {"agree": 2, "disagree": 0}, "on_each_pair's_order": {"agree": 1, "disagree": 0}, "mean_difference": 0.009, "mean_absolute_difference_as_percent_of_the_mean_size": 6.3, "mean_absolute_difference_in_changes_between_members_as_percent_of_their_mean_size": 6.7}}}, {"quantity": "the holes' optical mass, in free electron masses", "methods_and_checks": ["Plane-wave PAW calculations in VASP 6.6.1 (our patched build) of ordered supercells with the undoped lattice, on r²SCAN's structures (with rVV10 in a layered host), with no spin–orbit coupling. Our own script unfolds their bands onto the host's. The masses missed our check against measured plasma energies: for 10 pairs of host and dopant, HSE06's median error was 32%, and the meta-GGAs' 19 to 34%. In HSE06, Mo in In₂O₃ got no mass, and counts as a miss. P in Ge was within 1%, Sn in In₂O₃ about 10% too light, C in GaAs 45% too heavy, and Nb in SrTiO₃ 65% too light. Two labs' masses for Al in ZnO themselves differ by a factor of 1.8. Between two shapes of cell, for 120 donors and acceptors in r²SCAN, the dopant's effect on the Fermi level differed by a median of 0.006 eV (2% of its depth), and for one in ten by over 0.04 eV (9%). Its effect on the mass differed by under 4% of the mass for nine in ten."], "members": [{"member": "1.56% of the Te sites (2.3×10²⁰ cm⁻³)", "r²SCAN": 0.627, "TASK": 0.644, "LAK": 0.636}, {"member": "3.12% of the Te sites (4.5×10²⁰ cm⁻³)", "HSE06": 0.589, "r²SCAN": 0.615, "TASK": 0.625, "LAK": 0.622}, {"member": "6.25% of the Te sites (9.0×10²⁰ cm⁻³)", "HSE06": 0.598, "r²SCAN": 0.625, "TASK": 0.631, "LAK": 0.633}], "agreement": {"margin": 0.05, "all methods": {"on_each_member's_sign": {"agree": 3, "disagree": 0}, "on_each_pair's_order": {"agree": 0, "disagree": 0, "too_close_to_tell": 3}}, "TASK against r²SCAN": {"on_each_member's_sign": {"agree": 3, "disagree": 0}, "on_each_pair's_order": {"agree": 0, "disagree": 0, "too_close_to_tell": 3}, "mean_difference": 0.011, "mean_absolute_difference_as_percent_of_the_mean_size": 1.8, "mean_absolute_difference_in_changes_between_members_as_percent_of_their_mean_size": null}, "LAK against r²SCAN": {"on_each_member's_sign": {"agree": 3, "disagree": 0}, "on_each_pair's_order": {"agree": 0, "disagree": 0, "too_close_to_tell": 3}, "mean_difference": 0.008, "mean_absolute_difference_as_percent_of_the_mean_size": 1.3, "mean_absolute_difference_in_changes_between_members_as_percent_of_their_mean_size": null}, "HSE06 against r²SCAN": {"on_each_member's_sign": {"agree": 2, "disagree": 0}, "on_each_pair's_order": {"agree": 0, "disagree": 0, "too_close_to_tell": 1}, "mean_difference": -0.0265, "mean_absolute_difference_as_percent_of_the_mean_size": 4.3, "mean_absolute_difference_in_changes_between_members_as_percent_of_their_mean_size": null}}}, {"quantity": "the holes' optical mass over that of the undoped host's rigid bands with as many, less one, in %", "methods_and_checks": ["Plane-wave PAW calculations in VASP 6.6.1 (our patched build) of ordered supercells with the undoped lattice, on r²SCAN's structures (with rVV10 in a layered host), with no spin–orbit coupling. Our own script unfolds their bands onto the host's. Between two shapes of cell, for 120 donors and acceptors in r²SCAN, the dopant's effect on the Fermi level differed by a median of 0.006 eV (2% of its depth), and for one in ten by over 0.04 eV (9%). Its effect on the mass differed by under 4% of the mass for nine in ten."], "members": [{"member": "1.56% of the Te sites (2.3×10²⁰ cm⁻³)", "r²SCAN": 7.0, "TASK": 9.0, "LAK": 8.0}, {"member": "3.12% of the Te sites (4.5×10²⁰ cm⁻³)", "HSE06": 1.0, "r²SCAN": 2.0, "TASK": 2.0, "LAK": 2.0}, {"member": "6.25% of the Te sites (9.0×10²⁰ cm⁻³)", "HSE06": -2.0, "r²SCAN": -1.0, "TASK": 0.0, "LAK": -1.0}], "agreement": {"margin": 8.0, "all methods": {"on_each_member's_sign": {"agree": 0, "disagree": 0, "too_close_to_tell": 3}, "on_each_pair's_order": {"agree": 0, "disagree": 0, "too_close_to_tell": 3}}, "TASK against r²SCAN": {"on_each_member's_sign": {"agree": 0, "disagree": 0, "too_close_to_tell": 3}, "on_each_pair's_order": {"agree": 0, "disagree": 0, "too_close_to_tell": 3}, "mean_difference": 1.0, "mean_absolute_difference_as_percent_of_the_mean_size": null, "mean_absolute_difference_in_changes_between_members_as_percent_of_their_mean_size": null}, "LAK against r²SCAN": {"on_each_member's_sign": {"agree": 0, "disagree": 0, "too_close_to_tell": 3}, "on_each_pair's_order": {"agree": 0, "disagree": 0, "too_close_to_tell": 3}, "mean_difference": 0.333, "mean_absolute_difference_as_percent_of_the_mean_size": null, "mean_absolute_difference_in_changes_between_members_as_percent_of_their_mean_size": null}, "HSE06 against r²SCAN": {"on_each_member's_sign": {"agree": 0, "disagree": 0, "too_close_to_tell": 2}, "on_each_pair's_order": {"agree": 0, "disagree": 0, "too_close_to_tell": 1}, "mean_difference": -1.0, "mean_absolute_difference_as_percent_of_the_mean_size": null, "mean_absolute_difference_in_changes_between_members_as_percent_of_their_mean_size": null}}}, {"quantity": "the rise of the vertical absorption edge with holes, at the undoped lattice, in eV", "methods_and_checks": ["Plane-wave PAW calculations in VASP 6.6.1 (our patched build) of ordered supercells with the undoped lattice, on r²SCAN's structures (with rVV10 in a layered host), with no spin–orbit coupling. Our own script unfolds their bands onto the host's. None of these functionals has the carriers' dynamical screening, which narrows a real doped crystal's gap, and only the hybrid has part of their exchange. The rise of the absorption edge, or of the Fermi level over the valence edge, missed our check: for 10 donors in oxides and GaN, HSE06's was always above the measured one, by a median of 0.24 eV, or 82%, and the meta-GGAs' by 0.23 to 0.29 eV. It had the right order in 39 of the 41 pairs of one lab's samples that differ by over 0.05 eV."], "members": [{"member": "1.56% of the Te sites (2.3×10²⁰ cm⁻³)", "r²SCAN": 0.101, "TASK": 0.088, "LAK": 0.098}, {"member": "3.12% of the Te sites (4.5×10²⁰ cm⁻³)", "HSE06": 0.154, "r²SCAN": 0.164, "TASK": 0.145, "LAK": 0.159}, {"member": "6.25% of the Te sites (9.0×10²⁰ cm⁻³)", "HSE06": 0.232, "r²SCAN": 0.245, "TASK": 0.218, "LAK": 0.238}], "agreement": {"margin": 0.03, "all methods": {"on_each_member's_sign": {"agree": 3, "disagree": 0}, "on_each_pair's_order": {"agree": 3, "disagree": 0}}, "TASK against r²SCAN": {"on_each_member's_sign": {"agree": 3, "disagree": 0}, "on_each_pair's_order": {"agree": 3, "disagree": 0}, "mean_difference": -0.0197, "mean_absolute_difference_as_percent_of_the_mean_size": 11.6, "mean_absolute_difference_in_changes_between_members_as_percent_of_their_mean_size": 9.7}, "LAK against r²SCAN": {"on_each_member's_sign": {"agree": 3, "disagree": 0}, "on_each_pair's_order": {"agree": 3, "disagree": 0}, "mean_difference": -0.005, "mean_absolute_difference_as_percent_of_the_mean_size": 2.9, "mean_absolute_difference_in_changes_between_members_as_percent_of_their_mean_size": 2.8}, "HSE06 against r²SCAN": {"on_each_member's_sign": {"agree": 2, "disagree": 0}, "on_each_pair's_order": {"agree": 1, "disagree": 0}, "mean_difference": -0.0115, "mean_absolute_difference_as_percent_of_the_mean_size": 5.6, "mean_absolute_difference_in_changes_between_members_as_percent_of_their_mean_size": 3.7}}}, {"quantity": "the lattice's mean linear strain over the dopants' density, in Å³", "methods_and_checks": ["r²SCAN in VASP 6.6.1 (our patched build): the stress of an ordered supercell, relaxed at the undoped lattice, over the host's stiffness. Against measured lattices, for 17 dopants in Si, Ge, diamond, GaAs, GaSb and two oxides, the median error in the strain over the dopants' density was 0.25 Å³, or 9%, with every sign right, which passed our check. In those oxides, Nb's in SrTiO₃ was 1% too large, and Sn's in In₂O₃ 37% too small. It has no layered host."], "members": [{"member": "1.56% of the Te sites (2.3×10²⁰ cm⁻³)", "r²SCAN": -5.53}, {"member": "3.12% of the Te sites (4.5×10²⁰ cm⁻³)", "r²SCAN": -5.45}, {"member": "6.25% of the Te sites (9.0×10²⁰ cm⁻³)", "r²SCAN": -5.45}]}]}